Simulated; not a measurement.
{"formula": "Fe5Ni3", "space_group": "Fmmm", "property": "electric field gradients and quadrupole couplings", "method": {"name": "r²SCAN", "program": "our DFT code", "known_error": "In our tests on 74 crystals, none a known magnet or with a U, 83 quadrupole couplings lay typically 10% from the measured ones, but small ones can be far off, and in four salts with nearly degenerate d orbitals Fe's Mössbauer splittings were mostly 1.6 to 3 times too large."}, "notes": ["The gradients are for atoms at rest. Vzz is the tensor's principal value of largest size. A coupling is the size of eQVzz/h, for the isotope's tabulated quadrupole moment Q (Stone, IAEA, INDC(NDS)-0833, 2021). A site's number counts its element's sites in the structure's order.", "The gradients are those of the magnetic state, whose order, uneven filling of the orbitals or slight distortion can give a site a gradient or an asymmetry that the structure's symmetry forbids. Where it makes a site's atoms differ, the largest is given. An NQR line leaves out the hyperfine field of that order, which would split it.", "The remaining notes are on the crystal's structure and ground state.", "r²SCAN puts the magnetic metals Cr, Fe and Co too low in energy beside many of their compounds, so one that has been made can seem unstable, most of all where that element is among its competing phases.", "r²SCAN can give a metal moments that are too large, or that the real one lacks, and can choose the wrong order."], "caution": "Some of these results are doubtful; see the notes after them.", "values": {"sites": {"Fe1": {"Vzz_1e21_V_per_m2": -4.08, "asymmetry": 0.72}, "Fe2": {"Vzz_1e21_V_per_m2": 2.46, "asymmetry": 0.33}, "Ni1": {"Vzz_1e21_V_per_m2": 0.5, "asymmetry": 0.4, "Vzz_axis": "along c (towards a neighbouring Ni)", "isotope": "61Ni", "quadrupole_coupling_size_MHz": 1.98, "highest_NQR_line_MHz": 1.01}, "Ni2": {"Vzz_1e21_V_per_m2": -0.82, "asymmetry": 0.63, "Vzz_axis": "along c (along its bonds to Fe and Ni)", "isotope": "61Ni", "quadrupole_coupling_size_MHz": 3.2, "highest_NQR_line_MHz": 1.7}}}, "structure": {"cell": {"a": 4.97, "b": 7.279, "c": 10.084}, "sites": [["Fe", "4a", 0, 0, 0], ["Fe", "16j", 0.25, 0.25, 0.1262], ["Ni", "4b", 0, 0, 0.5], ["Ni", "8i", 0, 0, 0.2527]], "relaxed_in": "r²SCAN", "starting_structure": "a calculated one from the Alexandria database"}, "ground_state": {"method": "r²SCAN", "program": "our DFT code", "energy_above_hull_meV_per_atom": 54, "magnetic_order": "ferromagnetic"}, "notes_on_the_results": {"notes": ["By Löwdin's projections, Ni1's d orbitals hold 8.82 electrons, and dxy + dx²−y² − (dxz + dyz)/2 − dz² is +0.01, with z along the axis of Vzz; Ni2's d orbitals hold 8.81 electrons, and dxy + dx²−y² − (dxz + dyz)/2 − dz² is −0.03, with z along the axis of Vzz. These counts move charge from anions to cations, so they compare only between sites with like neighbours, and to about 0.03 electron. A positive imbalance makes Vzz more positive, but uneven p orbitals, which aren't counted, often outweigh it.", "The gradient at Ni1 and Ni2 is less sure than the known error says. In our repeats of gradients over 0.3 × 10²¹ V/m² that passed our other checks, our DFT code's and VASP's sizes differed by over a quarter at 17 of 48 sites of Ni and 12 of 44 of Ir, against 4% of all others.", "At Fe1 and Fe2, a coarser mesh of k-points may change the gradient by up to a quarter, or by 0.04 × 10²¹ V/m² where it is small.", "The remaining notes are on the crystal's structure and ground state.", "Another structure of this formula, one from Alexandria in space group Cmmm, lies 8 meV per atom below the crystal."]}, "run_times": {"this_property": ["Our DFT code, r²SCAN single point with electric field gradients, 2 runs (8 atoms, spin-polarised): 77 s (2,592 k-points) and 2.4 min (4,608 k-points) on 16 vCPUs (AMD EPYC).", "Our DFT code, r²SCAN single point (8 atoms, 1,024 k-points, spin-polarised): 40 s on 16 vCPUs (AMD EPYC).", "Together these used 69 vCPU-minutes."]}}